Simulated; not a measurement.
{"formula": "Rb2U(PO4)2", "space_group": "P-3", "property": "refractive index and optical absorption", "method": {"name": "r²SCAN+U by independent particles, moved to HSE06's gap, without excitons, local fields, phonons or spin–orbit coupling", "program": "dft", "known_error": "We have no test on magnets, and in our tests on 54 other crystals with direct gaps over 1.2 eV, it missed the refractive index measured below the gap by 3% on average."}, "notes": ["In a magnet one shift for all transitions is crude, and those within an ion's own shell, which colour many such crystals, are missing. Its magnetic order, with its orbitals, has less symmetry than the given structure, and so adds to any difference between polarisations. Domains, or warmth, would average that part out. With uranium, spin–orbit coupling could lower the edge by anything from almost nothing to about 1.2 eV, and no value from this spectrum is corrected for that. If p, d or f levels of uranium form a band edge, spin–orbit coupling mixes them, which can brighten a weak or forbidden transition, though not one that parity forbids, and can shrink the spread between polarisations. r²SCAN+U misplaces the f levels of uranium, so the transitions from or to them are unreliable.", "Spin–orbit coupling, which is left out, splits a partly filled f shell, and may change the gap and this spectrum markedly.", "The onsets share the error of HSE06's gap. We have no test on such magnets, and in our tests on four magnetic dioxides of actinides HSE06 missed the measured gap by 0.3 eV on average.", "The remaining notes are on the crystal's structure and ground state.", "The ground state's moments on uranium are the spins alone, without the orbital moments that spin–orbit coupling brings. The real moments on uranium, and their order, may be quite different, or they may vanish.", "In our tests on UO₂, CeO₂ and CeF₃, the gap in r²SCAN+U was about 1 to 3 eV too narrow (against the measured gaps in Chen and Kaltsoyannis, J. Phys. Chem. C 126, 11426, 2022; Lukens et al., Chemical Science, 2023; and Itoh et al., Journal of Luminescence, 2009).", "With spin–orbit coupling a gap in r²SCAN+U is usually too narrow, so it needn't be nearer the real one than the gap without.", "r²SCAN+U can choose the wrong magnetic order, or give one to a crystal that really has none."], "caution": "Some of these results are doubtful; see the notes after them.", "values": {"refractive_index_at_long_wavelengths": 1.58, "electronic_permittivity": 2.5, "refractive_index_at_589_nm": 1.6, "birefringence_at_long_wavelengths": 0.004, "birefringence_at_589_nm": 0.004, "abbe_number": 54, "onset_of_direct_absorption_at_1_per_μm_eV": 5.63, "onset_above_band_gap_eV": 2.17, "onset_of_direct_absorption_at_10_per_μm_eV": 6.17, "direct_absorption_at_589_nm_per_μm": 0, "efficiency_of_an_ideal_solar_cell_0.5_μm_thick_by_direct_absorption_percent": 0.2}, "structure": {"cell": {"a": 5.388, "c": 9.553}, "sites": [["Rb", "2d", "1/3", "2/3", 0.3524], ["U", "1a", 0, 0, 0], ["P", "2d", "1/3", "2/3", 0.8028], ["O", "2d", "1/3", "2/3", 0.6446], ["O", "6g", 0.0932, 0.3749, 0.86]], "relaxed_in": "r²SCAN+U (U = 1 eV on uranium)", "starting_structure": "a guess, made by putting other elements into another crystal's structure, and relaxing or resizing it with learned potentials"}, "ground_state": {"method": "r²SCAN+U", "program": "dft", "energy_above_hull_meV_per_atom": 0, "magnetic_order": "ferromagnetic", "kind_of_order_is_decided_in_this_method": false}, "notes_on_the_results": {"notes": ["Every transition is moved up by 1.55 eV, which makes the least direct gap 3.52 eV, as in HSE06. The band gap in HSE06 is 3.46 eV, and without phonons nothing is absorbed between the two.", "The transition across r²SCAN+U's least direct gap, at L, is forbidden or nearly so: its Kane energy 2|p|²/m is under 0.01 eV. No transition at that point up to 3.0 eV higher has a mean Kane energy of 1 eV.", "Direct absorption that is under 1 per μm, but can still matter in a thick piece, begins at the least direct gap of 3.52 eV.", "Some polarisation reaches 1 per μm at 3.61 eV, but from 4.40 to 5.61 eV none does, and only at 5.71 eV do they all. By axis, it is first reached at 5.63 eV across c and 5.62 eV along c. In between, the strongest absorption falls back to 0.00 per μm, at 4.58 eV.", "Up to 11 eV, the mean ε₂, smoothed by 0.1 eV, has peaks of 1.1 at 6.8 eV, 0.80 at 7.5 eV, 1.8 at 9.2 eV and 1.4 at 9.7 eV.", "The order of its spins splits polarisations that the given structure makes alike, so the spread of the onsets is unsure, and the birefringence may owe something to that order.", "A weaker band lies below the main absorption, and the onset at 1 per μm may be either's.", "The remaining notes are on the crystal's structure and ground state.", "The magnetic order is undecided, since the lowest states are too close to rank with confidence.", "An order of the f orbitals strains the crystal by up to 0.9% and shifts atoms by up to 0.03 Å, which is averaged out in the structure that is given."]}, "run_times": {"this_property": ["HSE06 single point with band energies, 2 runs (13 atoms, 32 k-points, bands at 5 k-points, spin-polarised): 6.1 to 9.0 min each on 16 vCPUs (Intel Xeon).", "PBEsol+U single point, 2 runs (13 atoms, 12 k-points, spin-polarised): 14 s to 2.4 min each on 4 vCPUs (Intel Xeon).", "PBEsol+U search for the lowest filling of the orbitals (13 atoms, 12 k-points, spin-polarised, light settings): 2.1 min on 4 vCPUs (Intel Xeon).", "r²SCAN+U single point with independent-particle optics, 2 runs (13 atoms, 168 k-points, spin-polarised): 1.9 min (1 k-point for the optics, 33 empty bands) and 13 min (60 empty bands, k·p interpolation between the k-points) on 16 vCPUs (Intel Xeon).", "Together these used 8.2 vCPU-hours."]}}